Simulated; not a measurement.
{"formula": "NaSmP2S6", "space_group": "P2_1/c", "property": "an insulator's quasiparticle gap, as photoemission measures it", "method": {"name": "G₀W₀, starting from the crystal as relaxed in r²SCAN", "program": "dft", "settings": {"start": "HSE06"}, "as_run": ["G₀W₀ from HSE06, by the DFT code, on the structure that r²SCAN relaxed in the DFT code, with the screening's full dependence on frequency and without spin–orbit coupling or phonons."], "by_quantity": ["band gap, least direct gap: G₀W₀ from HSE06"], "in_general": "One step of many-body perturbation theory corrects a starting functional's band edges for screened exchange and correlation. Excitons, phonons and spin–orbit coupling, which usually lower absorption edges, are left out. Started from r²SCAN it averaged 0.1 eV above 24 simple solids' measured gaps, and started from HSE06 0.3, scattering by 0.2. From r²SCAN, shallow filled d levels left gaps too narrow, by 1.4 eV in CuCl and 0.5 in ZnO, probably partly because our basis is incomplete. The DFT code calculates the quasiparticle levels. Our own scripts extrapolate them in plane waves and k-points, interpolate the corrections onto the crystal's denser bands, and for heavy atoms may estimate spin–orbit coupling from its effect in r²SCAN.", "caveats": ["Our PAW files hold the 4f electrons of Sm in the core, as those of a trivalent ion, so its 4f moments and levels are left out unless a method treats that shell by name."]}, "notes": ["G₀W₀ from HSE06, by the DFT code, on the structure that r²SCAN relaxed in the DFT code, with the screening's full dependence on frequency and without spin–orbit coupling or phonons.", "The 4f electrons of Sm are held in the core, so this is the gap between the other bands, and any 4f level inside it is missed. There is no harder PAW file with that core, so every run has the usual one for Sm."], "structure": {"cell": {"a": 11.722, "b": 7.356, "c": 11.123, "beta": 111.6}, "sites": [["Na", "4e", 0.1425, 0.1114, 0.3764], ["Sm", "4e", 0.3473, 0.611, 0.5898], ["P", "4e", 0.1926, 0.6147, 0.2456], ["P", "4e", 0.3243, 0.1031, 0.7484], ["S", "4e", 0.0869, 0.5056, 0.3316], ["S", "4e", 0.1215, 0.6991, 0.0607], ["S", "4e", 0.2189, 0.2037, 0.131], ["S", "4e", 0.3049, 0.6863, 0.8523], ["S", "4e", 0.4065, 0.1866, 0.9348], ["S", "4e", 0.4492, 0.5207, 0.1868]], "relaxed_in": "r²SCAN", "starting_structure": "a measured one from the Crystallography Open Database"}, "values": {"band_gap_by_G₀W₀_from_HSE06_in_eV": 4.69, "least_direct_gap_by_G₀W₀_from_HSE06_in_eV": 4.77, "excess_of_the_least_direct_gap_over_the_band_gap_by_G₀W₀_from_HSE06_in_eV": 0.08}, "notes_on_the_results": {"notes": ["Band gap by G₀W₀: 4.69 eV, indirect, from a point near k = (0.3, 0.3, −0.36) to Γ. The least direct gap is 4.77 eV, at Γ. Here k is in the reciprocal axes of the conventional cell.", "In HSE06, G₀W₀'s two edge states lie 3.82 eV apart. With bare exact exchange in place of HSE06's exchange and correlation they would lie 10.3 eV apart, so screening takes back 5.6 eV. The quasiparticles' weights Z are 0.79 at the top and 0.81 at the bottom.", "Convergence: 9 k-points, with the screening and the empty bands cut off at 100 eV, give an unconverged 4.60 eV. Extrapolating the mesh, from 4 and 9 points, changes that by −0.01 eV. Extrapolating the basis, by runs with harder PAW files and cutoffs of up to 260 eV on a coarser mesh, from r²SCAN, and by a remainder that is fitted to higher cutoffs in small cells, changes it by +0.10 eV. The numerical error is about ±0.06 eV, mostly from the basis."], "on_the_method": {"caveats": ["The numerical error is about ±0.06 eV, mostly from the basis."], "uncertainty_of_the_calculation": {"band gap": "0.06 eV"}}}, "run_times": {"this_calculation": ["G₀W₀@HSE06 quasiparticle energies with their ground state, 2 runs (40 atoms, 2,157 bands, 100 eV screening cutoff): 1.8 min (9 k-points) and 3.6 min (4 k-points) on 60 vCPUs (Intel Xeon).", "G₀W₀@r²SCAN quasiparticle energies with their ground state, 2 runs (40 atoms, 2 k-points): 35 s (2,157 bands, 100 eV screening cutoff) and 1.9 min (2,311 bands, 105 eV screening cutoff) on 16 vCPUs (Intel Xeon).", "G₀W₀@r²SCAN quasiparticle energies with their ground state, 2 runs (40 atoms, 2 k-points): 12 min (4,424 bands, 165 eV screening cutoff) and 24 min (8,621 bands, 260 eV screening cutoff) on 60 vCPUs (Intel Xeon).", "r²SCAN single point with band energies (40 atoms, 12 k-points, bands at 3 k-points): 12 s on 16 vCPUs (Intel Xeon).", "Together these used 42 vCPU-hours."]}}